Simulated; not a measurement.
{"formula": "InGeTe3", "space_group": "R-3", "property": "dielectric response", "method": {"name": "r²SCAN perturbation theory for the field, and r²SCAN+rVV10 finite displacements for the vibrations, at 0 K", "program": "dft", "known_error": "In our tests against measurements, in r²SCAN, electronic permittivities of main-group and closed-shell compounds were typically 4% too high (65 crystals), and static ones under 20 were 4% off (85, mostly measured at room temperature)."}, "notes": ["In our tests on crystals that have gaps under 1.5 eV and no Pb or Bi, the electronic permittivity was up to 40% off.", "The indices and the reflectance, at normal incidence, hold well below the gap and above the vibrations, and the polarisability is by Clausius and Mossotti's relation. A single permittivity is a mean over directions, and the single index and the reflectance follow from the mean electronic permittivity. The principal indices are listed lowest first, and the birefringence is their spread.", "Tensors have x along a and y in the plane of a and b, and a Born tensor is that of the atom at its site's listed position, with a row for each direction of the field.", "The listed frequencies are harmonic, at Γ and transverse, with each degenerate set given once. Stability away from Γ wasn't calculated.", "The values leave out spin–orbit coupling.", "The remaining notes are on the crystal's structure and ground state.", "Without spin–orbit coupling, a narrow gap in r²SCAN+rVV10 of a compound of Sb, Te, Hg or Tl can be too wide as well as too narrow.", "With spin–orbit coupling a gap in r²SCAN+rVV10 is usually too narrow, so it needn't be nearer the real one than the gap without."], "caution": "Some of these results are doubtful; see the notes after them.", "values": {"static_permittivity": 17.9, "electronic_permittivity": 11.8, "ionic_permittivity": 6.12, "refractive_index": 3.43, "principal_refractive_indices": [2.956, 3.651, 3.651], "birefringence": 0.695, "reflectance_below_the_gap": 0.301, "electronic_polarisability_Å3_per_formula_unit": 29.7, "static_permittivity_tensor": [[22.1, 0, 0], [0, 22.1, 0], [0, 0, 9.56]], "electronic_permittivity_tensor": [[13.3, 0, 0], [0, 13.3, 0], [0, 0, 8.74]], "born_charges_e": [{"site": "In", "mean": 3.71, "tensor": [[4.48, -0.01, 0], [0.01, 4.48, 0], [0, 0, 2.17]]}, {"site": "Ge", "mean": 1.64, "tensor": [[2.25, 0.02, 0], [-0.02, 2.25, 0], [0, 0, 0.4]]}, {"site": "Te", "mean": -1.78, "tensor": [[-2.17, 0.16, 0.19], [0.17, -2.33, -0.26], [0.03, -0.03, -0.86]]}], "infrared_active_frequencies_cm-1": [61, 72, 86, 93, 110, 148, 180, 234], "permittivity_that_each_adds": [0.06, 0.95, 1.37, 0.0, 3.11, 0.09, 0.12, 0.41], "other_optical_frequencies_cm-1": [38, 58, 77, 97, 111, 119, 124, 136, 231, 283], "highest_polar_longitudinal_frequency_cm-1": 240}, "structure": {"cell": {"a": 7.144, "c": 21.591}, "sites": [["In", "6c", 0, 0, 0.1664], ["Ge", "6c", 0, 0, 0.4442], ["Te", "18f", 0.0012, 0.348, 0.4119]], "relaxed_in": "r²SCAN+rVV10", "starting_structure": "a calculated one from the Open Quantum Materials Database"}, "ground_state": {"method": "r²SCAN+rVV10", "program": "dft", "energy_above_hull_meV_per_atom": 0, "magnetic_order": "none"}, "notes_on_the_results": {"notes": ["The least direct gap is only 0.98 eV in r²SCAN+rVV10, whose gaps are usually too narrow, so the electronic permittivity and the figures that grow with it may be too large. In our tests r²SCAN's ε∞ was 7% above measurement in GaAs, but 29% in Cu₂O, whose band edge has d states.", "Of the 6.12 that the ions add to the mean permittivity, 3.11 comes from the vibration at 110 cm⁻¹ (kinetic energy 61% Te and 36% In), 1.37 from that at 86 cm⁻¹ (79% Te and 18% In) and 0.95 from that at 72 cm⁻¹ (64% Te, 26% In and 10% Ge). The polar vibrations' mean frequency, weighted by what each adds and taken over inverse squares, is 97 cm⁻¹.", "The lowest optical vibration's kinetic energy is 54% Te and 46% In, and the highest one's 96% Ge.", "The structure's symmetry forbids piezoelectricity."]}, "run_times": {"this_property": ["r²SCAN+rVV10 finite-difference Γ-point phonons with their ground state (10 atoms, 81 k-points): 65 s on 16 vCPUs (AMD EPYC).", "r²SCAN DFPT permittivity and Born charges with their ground state (10 atoms, 81 k-points, 9×9×9 k-mesh for the density and further k-points of its own for the field's response): 2.2 min on 16 vCPUs (AMD EPYC).", "Together these used 53 vCPU-minutes."]}}